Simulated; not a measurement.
{"formula": "SrMo6S8", "space_group": "R-3", "property": "surface energy and work function", "of": {"face": "(1 0 -1 1)", "terminations": ["Sr, with S at 0.83 Å beneath it as cut", "S, with MoS at 0.77 Å beneath it as cut"]}, "method": {"name": "r²SCAN on a slab", "program": "dft", "known_error": "In our r²SCAN tests on four faces of Fe and Ni, work functions were 0.25 to 1.0 eV too low, and Fe's mean surface energy matched measurement; other magnets' are untested."}, "notes": ["The slab was started in the crystal's magnetic order, and no other was tried at the face.", "The surface stress is rough: in our test on one face of a metal, it went from 0.8 to 1.9 N/m with the mesh and the thickness.", "The cut breaks 9.1 Sr–S (2.87 to 3.18 Å) and 4.6 Mo–S (2.63 Å) bonds per nm², for the two new faces together.", "The slab's two sides differ, so its energy and stress are their means, and any pair of numbers is in the order of the terminations.", "The slab is bare and stoichiometric. A learned potential (PET-OMat) chose its cut and starting positions, from which r²SCAN relaxed it, with its middle held. A reconstruction may have been missed, and no other thickness was tried."], "caution": "The crystal's structure or ground state is in some doubt; see the notes after the results.", "structure": {"cell": {"a": 9.314, "c": 11.624}, "sites": [["Sr", "3a", 0, 0, 0], ["Mo", "18f", 0.0134, 0.1704, 0.4053], ["S", "6c", 0, 0, 0.2467], ["S", "18f", 0.0115, 0.3768, 0.2517]], "relaxed_in": "r²SCAN", "starting_structure": "a measured one from the Crystallography Open Database", "slab": {"atoms": 30, "thickness_A": 13.3, "surface_cell": {"a": 6.63, "b": 6.63, "gamma": 90.7}}}, "values": {"mean_surface_energy_J_per_m2": 0.62, "work_function_eV": [2.57, 5.48], "mean_tensile_surface_stress_averaged_over_directions_N_per_m": -0.3, "outer_atoms_move_out_from_slab_middle_A": [{"Sr": -0.63}, {"S": 0.01}]}, "ground_state": {"method": "r²SCAN", "program": "dft", "energy_above_hull_meV_per_atom": 0, "magnetic_order": "ferromagnetic", "kind_of_order_is_decided_in_this_method": false}, "notes_on_the_results": {"notes": ["Another cut of this face gives 0.56 J/m².", "The remaining notes are on the crystal's structure and ground state.", "The magnetic order is undecided, since a rougher run with opposed spins, which are slight within the atomic spheres, ended near or below parallel spins and wasn't followed up. DFT often gives a metal weak moments that the real one lacks, so this one's may not be real.", "The ground state's Fermi level lies about 0.4 eV below a gap of about 1.2 eV, with 2 holes between them for every 15 atoms."]}, "run_times": {"this_property": ["The learned potential PET-OMat, first guess at the structure, which DFT may not use (15 atoms): 13 s on 4 vCPUs (AMD EPYC).", "The learned potential PET-OMat, screening and relaxations of candidate slabs, 4 runs: from 76 s (at most 96 atoms, 1 face) to 4.3 min (at most 96 atoms, 15 faces) on 16 vCPUs, summing to 9.3 min.", "r²SCAN relaxation in a fixed cell, 4 runs (spin-polarised, cell with vacuum): from 3.2 min (45 atoms, 24 k-points, 5 steps) to 9.9 min (30 atoms, 36 k-points, 13 steps) on 16 vCPUs (AMD EPYC), summing to 25 min.", "r²SCAN single point, 8 runs (spin-polarised): from 99 s (15 atoms, 756 k-points) to 4.2 min (30 atoms, 81 k-points, cell with vacuum) on 16 vCPUs (AMD EPYC), summing to 22 min.", "Together these used 15 vCPU-hours.", "These runs were for 4 cuts of its faces together."]}}